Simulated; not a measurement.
{"formula": "CaMgTi2O6", "space_group": "R3", "property": "effective masses", "method": {"name": "r²SCAN without spin–orbit coupling or phonons, as the bare bands' conductivity masses, averaged over each edge's carriers at 300 K", "program": "The DFT code and BoltzTraP2 26.3.1"}, "notes": ["A carrier's mass is the harmonic mean over directions.", "The distance to the next band is the least at one k-point, among the states within 0.1 eV of the edge.", "Coordinates of k are in the reciprocal axes of the conventional cell.", "The remaining notes are on the crystal's structure and ground state.", "In a wide-gap oxide of Ti, V, Nb, Ta, Mo or W, the gap in r²SCAN is typically 0 to 15% below the measured edge of absorption, by our tests."], "caution": "Some of these results are doubtful; see the notes after them.", "values": {"electron_mass_mₑ": 5.7, "electron_masses_by_direction_mₑ": {"in the ab plane": 4.3, "along c": 16}, "electron_density_of_states_mass_mₑ": 16, "effective_density_of_conduction_states_at_300_K_per_cm3": 1.6e+21, "conduction_bottom_at": "near k = (0.48, −0.03, 0.05)", "distance_to_the_next_conduction_band_eV": 0.15, "hole_mass_mₑ": 3.0, "hole_masses_by_direction_mₑ": {"in the ab plane": 2.3, "along c": 8.2}, "hole_density_of_states_mass_mₑ": 14, "effective_density_of_valence_states_at_300_K_per_cm3": 1.3e+21, "valence_top_at": "zone-boundary point k = (0, 0.5, 1)", "distance_to_the_next_valence_band_eV": 0.05}, "structure": {"cell": {"a": 5.182, "c": 14.279}, "sites": [["Ca", "3a", 0, 0, 0], ["Mg", "3a", 0, 0, 0.2767], ["Ti", "3a", 0, 0, 0.487], ["Ti", "3a", 0, 0, 0.7812], ["O", "9b", 0.0156, 0.4181, 0.0527], ["O", "9b", 0.0248, 0.6805, 0.5417]], "relaxed_in": "r²SCAN", "starting_structure": "a calculated one, made by putting other elements into a structure from the Materials Project or the Crystallography Open Database and relaxing it with the learned potential PET-OMat"}, "ground_state": {"method": "r²SCAN", "program": "dft", "energy_above_hull_meV_per_atom": 33, "magnetic_order": "none"}, "notes_on_the_results": {"on_the_method": {"known_error": "We have no test on bands as narrow as its electrons', whose masses depend strongly on the functional, and whose real carriers often hop as small polarons, while in our tests the holes' masses of nine semiconductors were 13% off HSE06's."}}, "run_times": {"this_property": ["r²SCAN single point with band energies, 2 runs (10 atoms, 98 k-points): 7 s (bands at 2 k-points) and 15 s (bands at 78 k-points) on 4 vCPUs (AMD EPYC).", "r²SCAN single point with band energies, 4 runs (10 atoms, 98 k-points): from 12 s (bands at 298 k-points) to 18 s (bands at 320 k-points) on 16 vCPUs (AMD EPYC), summing to 57 s.", "BoltzTraP2, band interpolation and Boltzmann transport (10 atoms, 7 bands, 612 irreducible k-points): 10 s on 4 vCPUs (Intel Xeon).", "Together these used 17 vCPU-minutes."]}}